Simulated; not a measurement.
{"formula": "Na3TiCl6", "space_group": "P2_1/c", "property": "band gap", "method": {"name": "HSE06, without phonons or spin–orbit coupling", "program": "dft", "known_error": "In our tests on 44 magnetic insulators of 3d metals, HSE06 missed the measured gap, mostly an edge of absorption, by 0.7 eV on average, and was usually too wide."}, "notes": ["The least direct gap is taken within one spin.", "Excitations within a partly filled d shell can absorb light far below this gap.", "Coordinates of k are in the reciprocal axes of the conventional cell.", "The remaining notes are on the crystal's structure and ground state.", "r²SCAN+U can choose the wrong magnetic order, or give one to a crystal that really has none.", "A U can give moments to a compound with one d electron that really has none, as it does the metal SrVO₃, and VO₂, whose ions really pair."], "caution": "The crystal's structure or ground state is in some doubt; see the notes after the results.", "values": {"band_gap_eV": 2.74, "gap_type": "indirect", "valence_top_at": "zone-boundary point k = (0, 0.5, 0)", "conduction_bottom_at": "Γ", "least_direct_gap_eV": 2.79, "least_direct_gap_at": "Γ", "sizes_of_the_largest_moments_within_atomic_spheres_μB": {"Ti": 0.83}}, "structure": {"cell": {"a": 6.637, "b": 7.084, "c": 11.769, "beta": 123.78}, "sites": [["Na", "2a", 0, 0, 0], ["Na", "4e", 0.2099, 0.0857, 0.7445], ["Ti", "2d", 0.5, 0, 0.5], ["Cl", "4e", 0.1343, 0.1775, 0.4356], ["Cl", "4e", 0.2665, 0.7074, 0.4295], ["Cl", "4e", 0.4057, 0.0509, 0.2696]], "relaxed_in": "r²SCAN+U (U = 1.4 eV on Ti)", "starting_structure": "a calculated one from the Materials Project"}, "ground_state": {"method": "r²SCAN+U", "program": "dft", "energy_above_hull_meV_per_atom": 2, "band_gap_eV": 1.73, "magnetic_order": "ferromagnetic", "kind_of_order_is_decided_in_this_method": false}, "notes_on_the_results": {"notes": ["Both edges belong to the majority spin.", "The remaining notes are on the crystal's structure and ground state.", "The magnetic order is undecided, since the lowest states are too close to rank with confidence.", "The gap depends on the order: in r²SCAN+U and on the same k-points, another state, with opposed spins and no net moment, has a gap that is 0.12 eV wider."]}, "run_times": {"this_property": ["HSE06 single point with band energies (20 atoms, 24 k-points, bands at 4 k-points, spin-polarised): 2.1 min on 16 vCPUs (AMD EPYC)."]}}